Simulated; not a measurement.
{"formula": "Bi2InGaO6", "space_group": "P2_1/c", "property": "elastic stiffness", "method": {"name": "r²SCAN, from the stresses under strains of about 1% with the atoms relaxed, at 0 K", "program": "dft", "known_error": "In our tests of r²SCAN on semiconductors and insulators without moments, the bulk modulus was typically 6% from the measured one (167 crystals), and the shear modulus 4%, mostly too high (57)."}, "notes": ["The constants are the independent ones, in Voigt's notation, with x along a and y in the plane of a and b.", "The first three moduli are a polycrystal's, as Hill's means of Reuss's and Voigt's bounds, and they give the sound speeds and the Debye temperature. The hydrostatic bulk modulus is a single crystal's, in the limit of zero pressure. The minimum conductivity is Cahill's estimate of what vibrations alone would carry in the same solid fully disordered, at high temperature, and isn't the crystal's.", "An elastically stable crystal can still have unstable vibrations.", "The values leave out spin–orbit coupling.", "The remaining notes are on the crystal's structure and ground state.", "With spin–orbit coupling a gap in r²SCAN is usually too narrow, so it needn't be nearer the real one than the gap without."], "structure": {"cell": {"a": 5.47, "b": 5.849, "c": 9.618, "beta": 124.33}, "sites": [["Bi", "4e", 0.2329, 0.0464, 0.7425], ["In", "2a", 0, 0, 0], ["Ga", "2d", 0.5, 0, 0.5], ["O", "4e", 0.147, 0.1778, 0.4576], ["O", "4e", 0.2651, 0.7084, 0.4424], ["O", "4e", 0.3716, 0.0378, 0.2612]], "relaxed_in": "r²SCAN", "starting_structure": "a calculated one from the Alexandria database"}, "values": {"bulk_modulus_GPa": 161, "shear_modulus_GPa": 62.5, "young_modulus_GPa": 166, "poisson_ratio": 0.33, "elastically_stable": true, "elastic_constants_GPa": {"C11": 251, "C12": 129, "C13": 130, "C22": 216, "C23": 117, "C33": 242, "C44": 77.4, "C55": 74.6, "C66": 55.0, "C15": -3.9, "C25": 1.6, "C35": 15.3, "C46": -2.1}, "density_g_per_cm3": 9.13, "hydrostatic_bulk_modulus_GPa": 160, "bulk_modulus_bounds_GPa": [160, 162], "shear_modulus_bounds_GPa": [61.3, 63.6], "universal_anisotropy_index": 0.2, "bulk_over_shear_modulus": 2.58, "young_moduli_along_x_y_z_GPa": [153, 135, 155], "linear_compressibilities_along_x_y_z_per_TPa": [1.59, 2.57, 2.06], "longitudinal_sound_speed_km_per_s": 5.18, "transverse_sound_speed_km_per_s": 2.62, "mean_sound_speed_km_per_s": 2.93, "debye_temperature_K": 374, "minimum_lattice_thermal_conductivity_W_per_m_K": 1.1}, "ground_state": {"method": "r²SCAN", "program": "dft", "energy_above_hull_meV_per_atom": 68, "magnetic_order": "none"}, "notes_on_the_results": {"notes": ["The remaining notes are on the crystal's structure and ground state.", "Without spin–orbit coupling, a wide gap in r²SCAN of an oxide of Bi is typically within about 10% of the measured edge of absorption."]}, "run_times": {"this_property": ["r²SCAN relaxation in a fixed cell for the elastic constants, 9 runs (20 atoms, 72 k-points): from 12 s to 25 s (both of those: 6 steps) on 16 vCPUs, summing to 2.9 min."]}}